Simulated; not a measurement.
{"defect": "a dangling bond on Si, backed by three O", "passivant": "Br", "place": "3.6 Å into the amorphous SiO₂ from interface 2, strained Si₀.₇₅Ge₀.₂₅(001) under SiO₂", "stack": "SiO₂ on strained Si₀.₇₅Ge₀.₂₅(001)", "series": ["one dangling bond's passivants (at H113, a dangling bond on Si, backed by three O) in a stack of SiO₂ on strained Si₀.₇₅Ge₀.₂₅(001), by the passivant", "Br on the dangling bonds in a stack of SiO₂ on strained Si₀.₇₅Ge₀.₂₅(001)", "Br, at the dangling bond that H113 leaves in a stack of SiO₂ on Si(001) (model 3), and in stacks of the same bonding, by the channel's share of Ge"], "model": "The clean cell has 208 atoms and is 10.9 × 10.9 Å in the plane. It repeats 18 Å of Si₀.₇₅Ge₀.₂₅ and 12 Å of amorphous SiO₂, with no vacuum. In the plane the Si₀.₇₅Ge₀.₂₅ has r²SCAN's lattice constant of Si (a = 5.444 Å). The alloy is ordered, but its atoms that bond to the film's anions are all Si, and so are those that bear H. Its band edges are those of a 16-atom cell of another order, which in r²SCAN lay within 0.06 eV (about 10% of the gap) of the mean of six random 64-atom ones. The film is one small, fully bonded network of about 2.2 g/cm³, which stands in for the glass. The channel's atoms with one, two and three bonds to O number 2, 5 and 2 at interface 1, and 2, 5 and 0 at interface 2. The cell has the bonds of a model of SiO₂ on Si(001). That is one of 48 networks that were annealed by switching bonds under a model of springs, with six H atoms on chosen sorts of site. The learned potential PET-MAD relaxed the lowest, and r²SCAN chose among eight for a low energy, a clean gap, a small field in the channel and a usual density. The cell was aged until 47 anneals and pushes with PET-MAD proposed nothing that r²SCAN put 0.01 eV lower. r²SCAN then relaxed its atoms and its period. A real interface has many local structures, and this is only one. The disorder of so small a cell leaves a built-in field of about 0.5 V/nm in the film, in HSE06, which shifts its levels with depth. The alloy's order has two planes of pure Si and two of half Ge in turn, which a trend with depth will follow. The three planes beside interface 2 have no Ge.", "method": "Plane-wave PAW DFT in our DFT code, with waves that fade out about a cutoff of 510 eV and end at 561, the one k-point (¼, ¼, ¼) and 0.01 eV of Gaussian smearing. The meta-GGA r²SCAN and the screened hybrid HSE06 each relaxed all the atoms, at a fixed lattice. The learned potential PET-MAD, which knows no charge, relaxed 12 starts of the bare defect and 38 with the passivant, and proposed their forms. Rough neutral single points, and then the relaxed states' orbitals, suggested which charges could be stable with the Fermi level between about -1.6 and 2.5 eV on HSE06's scale below. No charge past ±4 was tried, nor past ±2 in a cell that differs from the clean one only by an O atom or an added H. r²SCAN relaxed the likeliest forms, and any that were built by rule, with the charge +1, 0 or −1 when bare and 0 with the passivant. In each charge that the passivated one held, it also relaxed any new form among the lowest two that another learned potential found from those forms and 32 or more distortions. For the passivated defect that search had two rounds, whose starts and forms are counted together, repeats included. The second had more and other distortions, and handed up to twice as many forms to r²SCAN. HSE06 relaxed the lowest of them, and further starts. Each charge's lowest state was then solved again with a free spin and a search for lower electronic states. A charge counts only if it stays at the defect, and its periodic images are removed by this study's own solution of Komsa and Pasquarello's model for layered dielectrics. The single points are only of the charges that HSE06 holds. So small a cell can't show a shallow level. A layer's band edges are calculated apart, in the same functional on a k-mesh, and lined up by the potential at its inner atoms. They are the bulk material's, and lack a thin layer's confinement, though a monolayer's are those of the lone sheet. A crystal's have r²SCAN's shift from spin–orbit coupling, which nothing else has, and a glass's lie in the tails of its bands. No energy has vibrations or temperature.", "known_errors": "Against 10 measured activation energies of H₂'s reaction with dangling bonds and of the H's loss, with zero-point terms, HSE06 was 0.35 eV off on average (16% of their size). That missed our marks, but beat predicting no change between like cases. The others' mean misses were: HISS 0.36 eV (17%), r²SCAN 0.39 eV (18%). At the Si and Ge of a channel, its barriers counted from H₂ in the gas were on average 0.33 eV too low (21%), and its energies to free an H atom 0.48 eV too high (18%). Some of the measured barriers count from H₂ dissolved in the oxide, which could move that first error by 0.1 eV (6%) either way. Those are all in Si, SiGe, SiC or SiO₂, and no other material's, passivant's or step's energy was checked. r²SCAN's anharmonic X–H stretches were on average 2.6% from 12 measured ones, some of them on free surfaces. That failed our check, as it did no better between like cases than predicting no change. Against 10 measured levels of dangling bonds at Si and SiC under SiO₂, HSE06 was 0.58 eV off on average (28% of the gap). That failed our check, as it did no better between like cases than predicting no change. On Si its +1/0 levels were on average 0.31 eV too low (28%), and its 0/−1 levels 0.13 eV too high (12%). On SiC those of a C adatom over a second-layer C, which may not be the measured centre, were 2.01 eV too high (62%). Against 46 measured levels of main-group defects in bulk crystals, placed in the middle of such stacks' channels, HSE06 gave a value for 43, and was 0.13 eV off on average (7% of the gap). That missed our marks, but beat predicting no change between like cases. Against 24 measured levels of transition metals placed likewise, HSE06 was 0.18 eV off on average (13% of the gap). That passed our check. Against 9 measured levels in insulators, which are less surely assigned, HSE06 gave a value for 7, and was 0.54 eV off on average (8% of the insulator's calculated gap), mostly too low. That missed our marks, but beat predicting no change between like cases. Against 36 measured valence offsets at insulators, HSE06 was 0.73 eV off on average (36% of their size), mostly too low. That missed our marks, but beat predicting no change between like cases. HSE06's isotropic hyperfine couplings were a median of 22% from 9 measured ones. That missed our marks, but beat predicting no change between like cases. A 4×4 k-mesh moved r²SCAN's formation energies of seven defects by up to 0.03 eV (about 1%) in a stack on Si that is 12 Å wide, and a Si vacancy's by 0.18 eV (about 5%) in one of 11 Å. The search for forms had one round unless the method says two, and it can miss a lower one, above all in a glass. After one round, a harder search put some charge over 0.1 eV lower in r²SCAN in 18 of 70 random defects, by 0.55 eV on average (19% of those formation energies) and up to 1.3. After two, a third round did so in 8 of 50 others, by 0.47 eV on average (23% of those formation energies) and up to 1.0. A state with fewer than two unpaired electrons had our DFT code's light search for lower electronic states, and its standard one lowered none of 180 such states. In 139 defects, VASP's r²SCAN levels on the same structures differed by 0.02 eV on average (0.8% of the first layer's HSE06 gap). In 73 cases drawn at random, a wider search from another seed found a passivated form over 0.1 eV lower in r²SCAN for 21, by up to 3.44 eV (74% of its binding energy). In 69 cases, VASP's r²SCAN binding energy on the same structures differed by 0.03 eV on average (0.5%).", "notes": ["The stack was built round an H atom at this site, so a larger passivant may have less room than one that was there as the insulator grew.", "In each charge the search preferred forms in which the passivant stays as a cap on that atom. One with other bonds can be lower.", "Bare: In r²SCAN the search found a lower electronic state for charge −1, whose energy is given without a relaxation of its own.", "Bare: In charge 0 the atoms ended in different forms in HSE06 and r²SCAN, so part of their difference is one of structure.", "Bare: The defect may have further levels in its own layer's wider gap, since a charge whose orbital lies in the bands of Si₀.₇₅Ge₀.₂₅ can't be kept on it here.", "Bare: At a level outside the gap of Si₀.₇₅Ge₀.₂₅, one of the two charges would in time give its carrier to those bands. It stays at the defect here, since this thin cell's gap is wider or its own atoms hold it.", "With the passivant: No other charge was run, as no form had an orbital at the defect that could take one in that range. This cell can't show a shallow level.", "With the passivant: The defect may have further levels in its own layer's wider gap, since a charge whose orbital lies in the bands of Si₀.₇₅Ge₀.₂₅ can't be kept on it here."], "conventions": "Edges, levels and orbitals count from each functional's own valence edge of Si₀.₇₅Ge₀.₂₅, where that layer comes nearest to the bare defect. A built-in field makes that edge vary with depth, which moves any energy that changes the charge. A binding energy is what it takes to remove the passivant, and a reaction energy is negative where passivation gives energy off. An energy at an edge or at mid-gap has the Fermi level there in Si₀.₇₅Ge₀.₂₅, and each defect in its lowest held charge. Atoms keep their numbers in the clean stack, added ones follow those, and z runs across the layers. Each near atom is at its periodic image nearest the defect, so a bond may cross the cell's edge. An IAO charge is an atom's charge in our DFT code's intrinsic atomic orbitals.", "band_edges_eV": {"HSE06": {"Si₀.₇₅Ge₀.₂₅": {"valence": 0.0, "conduction": 0.91}, "amorphous SiO₂": {"valence": -4.18, "conduction": 3.29}}, "HISS": {"Si₀.₇₅Ge₀.₂₅": {"valence": 0.0, "conduction": 1.17}, "amorphous SiO₂": {"valence": -4.69, "conduction": 3.85}}, "TASK": {"Si₀.₇₅Ge₀.₂₅": {"valence": 0.0, "conduction": 0.84}, "amorphous SiO₂": {"valence": -3.93, "conduction": 4.56}}, "r²SCAN": {"Si₀.₇₅Ge₀.₂₅": {"valence": 0.0, "conduction": 0.57}, "amorphous SiO₂": {"valence": -3.56, "conduction": 2.8}}, "G₀W₀ from HSE06, in the bulk crystal, on HSE06's scale, with no like correction to the defect's levels": {"known_error": "G₀W₀'s edges aren't shown to be better than the hybrids'. It has no vertex terms or vibrations, its gap of Si is 1.41 eV, or 26% over the 1.12 measured at room temperature, and a start from r²SCAN made seven crystals' gaps 6 to 15% narrower.", "Si₀.₇₅Ge₀.₂₅": {"valence": -0.55, "conduction": 0.63}}}, "binding_energy_eV": {"against a free Br atom": {"with both in charge 0": {"HSE06": 4.19, "HISS": 4.22, "r²SCAN": 4.33}, "at the valence edge": {"HSE06": 4.19, "HISS": 4.21, "r²SCAN": 4.33}, "at mid-gap": {"HSE06": 4.19, "HISS": 4.22, "r²SCAN": 4.33}, "at the conduction edge": {"HSE06": 4.19, "HISS": 4.22, "r²SCAN": 4.33}}}, "reaction_energy_at_mid-gap_eV": {"exchanging atoms with Br₂ molecules": {"HSE06": -3.06, "HISS": -3.16, "r²SCAN": -3.18}, "from HBr, giving off 1/2 H₂": {"HSE06": -2.51, "HISS": -2.59, "r²SCAN": -2.64}}, "effect on the gap of Si₀.₇₅Ge₀.₂₅": {"bare, it is neutral across the gap; with the passivant, it is neutral across the gap": ["HSE06", "r²SCAN"], "bare, it has a deep level in the gap; with the passivant, it is neutral across the gap": ["HISS"]}, "lowest_held_charges_as_the_Fermi_level_rises_through_that_gap": {"bare": {"HSE06": ["0"], "HISS": ["+1", "0"], "TASK": ["0"], "r²SCAN": ["0"]}, "passivated": {"HSE06": ["0"], "HISS": ["0"], "r²SCAN": ["0"]}}, "charge_transition_levels_eV": {"bare": {"+1/0": {"HSE06": -0.17, "HISS": 0.01, "TASK": -0.55, "r²SCAN": -0.5}}, "passivated": "No deep level was found."}, "agreement_of_the_functionals": {"spread_of_the_binding_energy_at_mid-gap": "0.14 eV, or 3% of HSE06's binding energy", "all_give_the_reaction_with_the_elements_one_sign": true, "all_give_one_effect_on_the_gap": false}, "bare_at_mid-gap_in_HSE06": [{"charge": "0", "net_spin_moment_mu_B": 1, "atoms": [{"atom": "Si112", "bonds_angstrom": {"O195": 1.62, "O199": 1.626, "O151": 1.645}, "bond_angles_degrees": [105.6, 109.5, 112.3], "iao_charge": 1.4, "iao_charge_in_the_clean_stack": 1.59}], "largest_move_of_a_host_atom_angstrom": {"within 5 Å": 0.03, "beyond": 0.02}, "hirshfeld_spins": {"Si112": 0.7}, "hyperfine_couplings_MHz": [{"atom": "Si112", "isotope": "Si-29", "isotropic": -1169.2, "principal_values": [-1281.8, -1113.0, -1112.7]}, {"atom": "O199", "isotope": "O-17", "isotropic": -85.6, "principal_values": [-107.8, -75.2, -73.7]}, {"atom": "O195", "isotope": "O-17", "isotropic": -77.5, "principal_values": [-96.7, -68.5, -67.4]}, {"atom": "O151", "isotope": "O-17", "isotropic": -61.4, "principal_values": [-86.2, -49.5, -48.4]}], "localised_orbitals": [{"eV": -1.12, "spin": "up", "filling": 1.0, "share_on_the_near_atoms": 0.53, "largest_shares": {"Si112": 0.35, "O151": 0.06}}, {"eV": -1.08, "spin": "up", "filling": 1.0, "share_on_the_near_atoms": 0.4, "largest_shares": {"Si112": 0.26, "O151": 0.04, "O199": 0.04}}], "included_correction_for_periodic_images_eV": 0.0}], "passivated_in_HSE06": [{"charge": "0", "net_spin_moment_mu_B": 0, "atoms": [{"atom": "Br209", "bonds_angstrom": {"Si112": 2.195}, "iao_charge": -0.25}, {"atom": "Si112", "bonds_angstrom": {"O195": 1.607, "O199": 1.609, "O151": 1.625, "Br209": 2.195}, "bond_angles_degrees": [106.9, 107.6, 109.7, 109.9, 110.4, 112.2], "iao_charge": 1.63, "iao_charge_in_the_clean_stack": 1.59}], "new_bonds_angstrom": {"Si112–Br209": 2.19}, "largest_move_of_a_host_atom_angstrom": {"within 5 Å": 0.28, "beyond": 0.15}, "localised_orbitals": [{"eV": -3.21, "spin": "both", "filling": 1.0, "share_on_the_near_atoms": 0.39, "largest_shares": {"Br209": 0.33}}, {"eV": -3.2, "spin": "both", "filling": 1.0, "share_on_the_near_atoms": 0.92, "largest_shares": {"Br209": 0.77}}, {"eV": -3.19, "spin": "both", "filling": 1.0, "share_on_the_near_atoms": 0.58, "largest_shares": {"Br209": 0.49}}], "included_correction_for_periodic_images_eV": 0.0, "near_atoms_angstrom": {"Br209": [0.45, 0.81, -0.59], "Si112": [-0.45, -0.81, 0.59], "O195": [-1.3, -1.71, -0.42], "O199": [-1.4, -0.19, 1.73], "O151": [0.73, -1.75, 1.21], "O143": [2.97, -1.39, -0.04], "Si130": [2.04, -2.52, 0.64], "Si121": [-1.9, -2.18, -1.84], "O145": [-1.72, -1.05, -2.97], "Si129": [-2.35, 0.6, 2.78], "O178": [0.59, 3.38, 1.64], "O162": [-1.77, 3.45, 0.43], "O164": [1.55, -3.61, -0.45], "O202": [2.84, 2.17, 2.01], "O189": [-3.05, 1.9, 2.09], "Si142": [-0.48, 4.31, 0.88], "H115": [-0.56, 3.94, -1.95], "O114": [-1.01, 3.54, -2.69], "O160": [-1.14, -3.43, 3.54]}}], "run_times": ["r²SCAN relaxation in our DFT code, 8 runs (207 to 208 atoms): 37 to 282 s each on 16 vCPUs (AMD EPYC).", "search of the defect's forms with the learned potential PET-MAD, 3 runs (207 to 208 atoms): 183 to 266 s each on 16 vCPUs (AMD EPYC).", "r²SCAN single point with a search for lower states in our DFT code, 4 runs (207 to 208 atoms): 97 to 563 s each on 16 vCPUs (AMD EPYC).", "r²SCAN rough single points on the proposed forms in our DFT code, 3 runs (207 to 208 atoms): 17 to 107 s each on 16 vCPUs (AMD EPYC, AMD EPYC 9755).", "HSE06 relaxation in our DFT code, 4 runs (207 to 208 atoms): 168 to 451 s each on 16 vCPUs (AMD EPYC).", "HSE06 single point with a search for lower states in our DFT code, 2 runs (208 atoms): 30 to 34 s each on one H100.", "HSE06 relaxation in our DFT code (207 atoms): 29 s on one H200.", "HSE06 single point with a search for lower states in our DFT code, 3 runs (207 atoms): 29 to 36 s each on one H200.", "HISS single point with a search for lower states in our DFT code, 4 runs (207 to 208 atoms): 42 to 62 s each on one H200.", "TASK single point with a search for lower states in our DFT code, 4 runs (207 to 208 atoms): 91 to 146 s each on 16 vCPUs (AMD EPYC).", "r²SCAN relaxation in our DFT code (208 atoms): 11 s on one H100.", "relaxations with a learned potential, and not DFT, 2 runs (208 atoms): 7 to 9 s each on one shared H100.", "r²SCAN single point with a search for lower states in our DFT code (208 atoms): 16 s on one H100.", "HSE06 relaxation in our DFT code (208 atoms): 14 s on one H100.", "HISS single point with a search for lower states in our DFT code (208 atoms): 50 s on one H100."]}